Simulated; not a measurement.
{"formula": "Ca8IrIn2", "space_group": "C2/m", "property": "electric field gradients and quadrupole couplings", "method": {"name": "r²SCAN", "program": "dft", "known_error": "These runs use's own PAW data, which differ from the ground state's."}, "notes": ["The gradients are for atoms at rest. Vzz is the tensor's principal value of largest size. A coupling is the size of eQVzz/h, for the isotope's tabulated quadrupole moment Q (Stone, IAEA, INDC(NDS)-0833, 2021). A site's number counts its element's sites in the structure's order.", "Spin–orbit coupling is left out, which can move the gradients at and beside Ir and In. In our tests it moved some heavy elements' by next to nothing, and Bi's in Bi₂Se₃ by over half."], "caution": "Some of these results are doubtful; see the notes after them.", "structure": {"cell": {"a": 18.532, "b": 5.435, "c": 7.21, "beta": 109.68}, "sites": [["Ca", "4i", 0.0946, 0, 0.4101], ["Ca", "4i", 0.1475, 0, 0.9459], ["Ca", "4i", 0.2922, 0, 0.7155], ["Ca", "4i", 0.4804, 0, 0.2046], ["Ir", "2a", 0, 0, 0], ["In", "4i", 0.3215, 0, 0.2991]], "relaxed_in": "r²SCAN", "starting_structure": "a calculated one from the Alexandria database"}, "values": {"sites": {"Ca1": {"Vzz_1e21_V_per_m2": -2.54, "asymmetry": 0.98, "isotope": "43Ca", "quadrupole_coupling_size_MHz": 2.51, "highest_NQR_line_MHz": 0.482}, "Ca2": {"Vzz_1e21_V_per_m2": -1.4, "asymmetry": 0.33, "isotope": "43Ca", "quadrupole_coupling_size_MHz": 1.38, "highest_NQR_line_MHz": 0.292}, "Ca3": {"Vzz_1e21_V_per_m2": 0.73, "asymmetry": 0.36, "isotope": "43Ca", "quadrupole_coupling_size_MHz": 0.721, "highest_NQR_line_MHz": 0.152}, "Ca4": {"Vzz_1e21_V_per_m2": 1.58, "asymmetry": 0.19, "isotope": "43Ca", "quadrupole_coupling_size_MHz": 1.56, "highest_NQR_line_MHz": 0.333}, "Ir": {"Vzz_1e21_V_per_m2": -12.5, "asymmetry": 0.72, "Vzz_axis": "along b", "isotope": "191Ir", "quadrupole_coupling_size_MHz": 247, "highest_NQR_line_MHz": 134}, "In": {"Vzz_1e21_V_per_m2": -8.13, "asymmetry": 0.59, "isotope": "115In", "quadrupole_coupling_size_MHz": 152, "highest_NQR_line_MHz": 24.6}}}, "ground_state": {"method": "r²SCAN", "program": "dft", "energy_above_hull_meV_per_atom": 41, "magnetic_order": "none", "kind_of_order_is_decided_in_this_method": false}, "notes_on_the_results": {"notes": ["By Löwdin's projections in the DFT code, Ir's d orbitals hold 8.36 electrons, and dxy + dx²−y² − (dxz + dyz)/2 − dz² is 0.00, with z along the axis of Vzz. These counts move charge from anions to cations, so they compare only between sites with like neighbours, and to about 0.03 electron. A positive imbalance makes Vzz more positive, but uneven p orbitals, which aren't counted, often outweigh it.", "The gradient at Ir is less sure than the known error says.", "At Ca1, Ca2, Ca3, Ca4 and In, a coarser mesh of k-points may change the gradient by up to a quarter, or by 0.04 × 10²¹ V/m² where it is small.", "Where the asymmetry is near 1, Vzz's sign and axis say little."]}, "run_times": {"this_property": ["r²SCAN single point with electric field gradients (11 atoms, 576 k-points): 2.8 min on 4 vCPUs (Intel Xeon).", "r²SCAN single point with electric field gradients on a coarser k-mesh as a check (11 atoms, 315 k-points): 70 s on 4 vCPUs (Intel Xeon).", "r²SCAN single point (11 atoms, 315 k-points): 17 s on 16 vCPUs (AMD EPYC).", "Together these used 20 vCPU-minutes."]}}